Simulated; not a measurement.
{"formula": "Ba2RuN3", "space_group": "Cmce", "property": "electric field gradients and quadrupole couplings", "method": {"name": "r²SCAN", "program": "dft", "known_error": "In our tests on 74 crystals, none a known magnet or with a U, 83 quadrupole couplings lay typically 10% from the measured ones, but small ones can be far off, and in four salts with nearly degenerate d orbitals Fe's Mössbauer splittings were mostly 1.6 to 3 times too large."}, "notes": ["The gradients are for atoms at rest. Vzz is the tensor's principal value of largest size. A coupling is the size of eQVzz/h, for the isotope's tabulated quadrupole moment Q (Stone, IAEA, INDC(NDS)-0833, 2021). A site's number counts its element's sites in the structure's order.", "The gradients are those of the magnetic state, whose order, uneven filling of the orbitals or slight distortion can give a site a gradient or an asymmetry that the structure's symmetry forbids. Where it makes a site's atoms differ, the largest is given. An NQR line leaves out the hyperfine field of that order, which would split it."], "caution": "Some of these results are doubtful; see the notes after them.", "values": {"sites": {"Ba1": {"Vzz_1e21_V_per_m2": 7.77, "asymmetry": 0.71, "isotope": "137Ba", "quadrupole_coupling_size_MHz": 44.3, "highest_NQR_line_MHz": 24.0}, "Ba2": {"Vzz_1e21_V_per_m2": -5.25, "asymmetry": 0.5, "isotope": "137Ba", "quadrupole_coupling_size_MHz": 30.0, "highest_NQR_line_MHz": 15.6}, "Ru": {"Vzz_1e21_V_per_m2": -5.88, "asymmetry": 0.8, "isotope": "101Ru", "quadrupole_coupling_size_MHz": 65.4, "highest_NQR_line_MHz": 17.9}, "N1": {"Vzz_1e21_V_per_m2": 1.65, "asymmetry": 0.36, "Vzz_axis": "at 13° to its shortest bond (to Ru)", "isotope": "14N", "quadrupole_coupling_size_MHz": 0.817, "highest_NQR_line_MHz": 0.687}, "N2": {"Vzz_1e21_V_per_m2": -1.79, "asymmetry": 0.91, "Vzz_axis": "along a", "isotope": "14N", "quadrupole_coupling_size_MHz": 0.887, "highest_NQR_line_MHz": 0.866}, "N3": {"Vzz_1e21_V_per_m2": 1.79, "asymmetry": 0.42, "Vzz_axis": "at 12° to its shortest bond (to Ru)", "isotope": "14N", "quadrupole_coupling_size_MHz": 0.885, "highest_NQR_line_MHz": 0.757}}}, "structure": {"cell": {"a": 5.94, "b": 11.766, "c": 13.012}, "sites": [["Ba", "8f", 0, 0.0628, 0.139], ["Ba", "8f", 0, 0.1389, 0.5811], ["Ru", "8f", 0, 0.2421, 0.3359], ["N", "8e", 0.25, 0.2675, 0.25], ["N", "8f", 0, 0.0864, 0.3687], ["N", "8f", 0, 0.1609, 0.949]], "relaxed_in": "r²SCAN", "starting_structure": "a calculated one from the Materials Project"}, "ground_state": {"method": "r²SCAN", "program": "dft", "energy_above_hull_meV_per_atom": 72, "magnetic_order": "ferromagnetic"}, "notes_on_the_results": {"notes": ["By Löwdin's projections, N1's p orbital along the axis of Vzz holds 1.26 electrons, and the two across it 1.39 each on average; N2's p orbital along the axis of Vzz holds 1.42 electrons, and the two across it 1.32 each on average; N3's p orbital along the axis of Vzz holds 1.26 electrons, and the two across it 1.40 each on average. These counts move charge from anions to cations, so they compare only between sites with like neighbours, and to about 0.03 electron. In our tests an imbalance of under 0.2 electron followed the gradient poorly.", "At Ba1, Ba2 and Ru, a coarser mesh of k-points may change the gradient by up to a quarter, or by 0.04 × 10²¹ V/m² where it is small.", "Where the asymmetry is near 1, Vzz's sign and axis say little.", "The remaining notes are on the crystal's structure and ground state.", "DFT often gives a metal weak moments that the real one lacks, so this one's may not be real."]}, "run_times": {"this_property": ["r²SCAN single point with electric field gradients, 2 runs (24 atoms, spin-polarised): 62 s (240 k-points) and 95 s (432 k-points) on 16 vCPUs (AMD EPYC).", "r²SCAN single point (24 atoms, 288 k-points, spin-polarised): 1.7 min on 16 vCPUs (AMD EPYC).", "Together these used 69 vCPU-minutes."]}}